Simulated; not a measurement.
{"formula": "Nb6ZnIn", "space_group": "Cmmm", "property": "Bader charges", "method": {"name": "r²SCAN, with Bader's analysis of the density", "program": "our DFT code", "known_error": "In our tests on over 100 crystals, our DFT code's and VASP's mean charges of an element differed by 0.01 e in the median, and by about 0.3 e at most, in perchlorates, where our DFT code's match a calculation with all the electrons."}, "notes": ["Sites are numbered by element in the order of the structure's list, and are given only where an element's atoms differ by 0.05 e or more.", "A Bader charge is not an oxidation state: in a salt it's usually smaller, and in an alloy it also counts how the atoms share the space.", "Our own script averages the atoms' charges, and gives any maximum of the density on a bond between two like atoms of a non-metal or metalloid to those atoms.", "Electrons between the atoms, as in an electride, count as an atom's unless the density has a maximum there."], "values": {"mean_charges_e": {"Nb": 0.26, "Zn": -0.72, "In": -0.83}, "charges_of_unlike_sites_e": {"Nb1": 0.32, "Nb2": 0.33, "Nb3": 0.13}, "mean_basin_volumes_Å3": {"Nb": 17.6, "Zn": 16.5, "In": 20.7}}, "structure": {"cell": {"a": 7.217, "b": 8.925, "c": 4.433}, "sites": [["Nb", "4e", 0.25, 0.25, 0], ["Nb", "4h", 0.2358, 0, 0.5], ["Nb", "4j", 0, 0.2519, 0.5], ["Zn", "2a", 0, 0, 0], ["In", "2b", 0.5, 0, 0]], "relaxed_in": "r²SCAN", "starting_structure": "a calculated one from the Alexandria database"}, "ground_state": {"method": "r²SCAN", "program": "our DFT code", "energy_above_hull_meV_per_atom": 49, "magnetic_order": "none"}, "run_times": {"this_property": ["Our DFT code, r²SCAN single point with Bader charges (8 atoms, 588 k-points): 32 s on 4 vCPUs (AMD EPYC)."]}}